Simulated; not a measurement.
{"formula": "Ce2SiCl2", "space_group": "R-3m", "property": "effective masses", "method": {"name": "r²SCAN+rVV10 without spin–orbit coupling or phonons, as the bare bands' conductivity masses, averaged over each edge's carriers at 300 K", "program": "The DFT code and BoltzTraP2 26.3.1", "known_error": "We have no test on magnets or on bands as narrow as its holes', whose masses depend strongly on the functional, and whose real carriers often hop as small polarons."}, "notes": ["A carrier's mass is the harmonic mean over directions.", "The distance to the next band is the least at one k-point, among the states within 0.1 eV of the edge.", "The masses are averaged over magnetic domains.", "The moments are held in their order, which a real crystal may have lost at 300 K. Another order, even of nearly the same energy, can halve or double a heavy mass.", "Values are capped at 50 mₑ. A heavier mass is only rough, and the interpolation's noise can make it far too light.", "The remaining notes are on the crystal's structure and ground state.", "r²SCAN leaves the 4f electron of trivalent Ce at the Fermi level, which can make an insulator a metal. A partly filled 4f shell has several states in r²SCAN, and a calculation can end in one that is up to 0.1 eV per atom above the lowest.", "Beside the open 4f shell of trivalent Ce, Eu or Yb, the gap in r²SCAN+rVV10 usually opens at the 4f levels, and was 4 to 8 times too narrow in our tests on five oxides.", "r²SCAN+rVV10 can choose the wrong magnetic order, or give one to a crystal that really has none."], "caution": "Some of these results are doubtful; see the notes after them.", "structure": {"cell": {"a": 4.281, "c": 27.849}, "sites": [["Ce", "6c", 0, 0, 0.3946], ["Si", "3a", 0, 0, 0], ["Cl", "6c", 0, 0, 0.2164]], "relaxed_in": "r²SCAN+rVV10", "starting_structure": "a calculated one, made by putting other elements into a structure from the Materials Project or the Crystallography Open Database and relaxing it with the learned potential PET-OMat"}, "values": {"electron_mass_mₑ": 0.52, "electron_masses_by_direction_mₑ": {"in the ab plane": 0.37, "along c": 2.7}, "electron_density_of_states_mass_mₑ": 1.5, "effective_density_of_conduction_states_at_300_K_per_cm3": 4.4e+19, "distance_to_the_next_conduction_band_of_its_spin_eV": 0.0, "hole_mass_mₑ": 41, "hole_masses_by_direction_mₑ": {"in the ab plane": 27, "along c": "over 50"}, "hole_density_of_states_mass_mₑ": 31, "effective_density_of_valence_states_at_300_K_per_cm3": 4.3e+21, "distance_to_the_next_valence_band_of_its_spin_eV": 0.0}, "ground_state": {"method": "r²SCAN+rVV10", "program": "dft", "energy_above_hull_meV_per_atom": 19, "magnetic_order": "antiferromagnetic"}, "notes_on_the_results": {"notes": ["Two bands of one spin meet at the conduction bottom, to within 5 meV.", "Holes: 27.4 mₑ in the ab plane and 1500 along c, with a harmonic mean of 40.7. Their density-of-states mass, with all bands and valleys, is 30.9 mₑ. At the edge's own wavevector, the next band of its spin lies 0.04 eV lower. Among the states within 0.1 eV of the edge, that vertical distance falls to zero.", "The gap of these bands, 0.13 eV, is well under HSE06's, 0.63, so their edges may be other states than the real ones, or have other shapes.", "The conduction band may be cerium's 4f, which r²SCAN misplaces.", "The magnetic cell is twice as large as the crystal's primitive cell. That folds the bands, so the next band can be the same one, brought from another wavevector."]}, "run_times": {"this_property": ["r²SCAN+rVV10 single point with band energies, 9 runs (10 atoms, 288 k-points, spin-polarised): from 44 s (bands at 2 k-points) to 6.0 min (bands at 52 k-points) on 16 vCPUs, summing to 24 min.", "BoltzTraP2, band interpolation and Boltzmann transport (10 atoms, 14 bands, 778 irreducible k-points): 29 s on 4 vCPUs (AMD EPYC).", "Together these used 6.5 vCPU-hours."]}}